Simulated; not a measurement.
{"material": "Rh on AlSb(110)", "family": "semiconductors under one contact", "design": {"semiconductor": "AlSb", "face": "(110)", "contact": "Rh"}, "name": "Rh on AlSb(110)", "semiconductor": "AlSb", "semiconductor_face": "(110)", "contact": "Rh", "contact_structure": "fcc", "contact_space_group": "Fm-3m", "spin": "none, so any magnetic order is left out", "terminating_element": null, "segregated_element": null, "method": "Periodic cells of alternating semiconductor and contact, each with two interfaces and its own orientation of the contact, which takes the strain. The learned potential PET-MAD chose each cell's endings and arrangement. Our DFT code then relaxed all but the semiconductor's middle in r²SCAN (PAW, 480 eV). A barrier joins r²SCAN's Fermi level to the bulk's HSE06 band edges through the electrostatic potential in that middle, with spin–orbit coupling in the valence edge. It and the interface energy are means of the cell's two interfaces. The interface energy is against the bulk semiconductor and the strained contact, whose strain energy is the learned potential's, at the chemical potentials given, and against the pure element for any added atoms. A relaxation has settled once its forces are under 0.12 eV/Å and the next step promises under 0.03 eV, or once they are under 0.35 eV/Å and two steps have gained under 0.03 eV.", "check_against_measurements": {"summary": "The calculated electron barriers were compared with 84 published values, for cleanly laid metals and a few silicides on 16 semiconductors, and their difference between two semiconductors under one contact was 0.42 eV off (root mean square), or 0.38 eV without two partly finished cases. Diamond, SiC, GaN and ZnO were then set aside, as their barriers had been 0.6 to 1.2 eV off in separate checks of changing the contact, and on the other eleven it was 0.30 eV off, against 0.58 eV for predicting none, with barriers that were 0.16 eV too low on average, and nearly 0.4 eV on ZnS, ZnTe and CdTe. The difference between two contacts on one III–V crystal was worse than predicting none, and so was that between two nitrides or other such compounds on Si or Ge. On Ge, counting a later comparison, six of the seven contacts that were calculated under 0.35 eV measure 0.49 to 0.60. The ordered alloys, InAs, GaSb, AlSb, AlP, BP, BAs, BeTe, CdSe, the polar faces of CdS, compound contacts on any of these but Si and Ge, hole barriers, interface energies and the effect of changing the face are unchecked.", "properties": {"electron barrier": {"bar": "missed, with an error in a change of 0.42 eV, against a bar of 0.40 and 1.50 for predicting no change, once two partly finished cases are counted", "least_change_taken_as_resolved": "0.45 eV"}}, "failed": {"a barrier's change between two contacts on one III–V crystal": "an error in a change of 0.22 eV, against a bar of 0.40 and 0.17 for predicting no change", "a barrier's change between two nitrides or other such compounds on Si or Ge": "an error in a change of 0.36 eV, against a bar of 0.40 and 0.26 for predicting no change"}}, "notes": ["every interface is clean and at 0 K; the search lets the outer 3 to 4 Å of each crystal mix, which for a reactive metal can take up most or all of the contact, as that may be only 11 Å thick", "the search is short and can miss the lowest arrangement, and the barriers have no image lowering or band bending", "the k-mesh is shifted to leave out the zone's centre, so states at a band's very edge aren't sampled; a negative barrier means that the Fermi level lies in the band, and its size is rough", "VASP supplied the band edges' small steps from the k-mesh to the true extrema, and the spin–orbit shift"], "caution": "Some of these results are doubtful; see the notes after them.", "electron_barrier_eV": 1.06, "hole_barrier_eV": 0.52, "hse06_band_gap_eV": 1.57, "interface_energy_J_per_m2": -1.02, "values_are": "means over the cells", "cells_without_a_result": 0, "barrier_standard_error_eV": 0.14, "barrier_standard_error_is": "from the 0.14 eV by which such a contact's cells usually scatter", "chemical_potentials_against_the_elements_eV": {"Al": -0.27, "Sb": -0.27, "Rh": 0.0}, "cells": [{"contact_face": "(110)", "contact_strains_percent": [-0.4, -0.4], "area_angstrom2": 81.0, "formula": "Al44Rh77Sb42", "electron_barrier_eV": 1.06, "hole_barrier_eV": 0.52, "interface_energy_J_per_m2": -1.02, "rough_electron_barriers_at_the_semiconductors_upper_and_lower_faces_from_the_field_in_its_middle_eV": [0.97, 1.14], "k_mesh": [4, 4, 1], "largest_force_eV_per_angstrom": 0.062, "relaxation_settled": true, "thickest_mixed_layer_angstrom": 3.0, "contact_atoms": 77, "contact_atoms_over_3.6_angstrom_from_the_semiconductors": 33, "structure_from_the_learned_potential": {"lattice_angstrom": [[4.37, 6.18, 0.0], [-8.74, 6.18, 0.0], [4.147, 1.054, 41.923]], "species": ["Rh", "Rh", "Rh", "Rh", "Rh", "Rh", "Rh", "Rh", "Al", "Al", "Rh", "Rh", "Rh", "Rh", "Rh", "Rh", "Rh", "Al", "Al", "Al", "Al", "Rh", "Rh", "Sb", "Rh", "Rh", "Al", "Rh", "Rh", "Rh", "Sb", "Sb", "Al", "Sb", "Sb", "Sb", "Al", "Al", "Sb", "Sb", "Sb", "Al", "Sb", "Al", "Sb", "Al", "Al", "Sb", "Al", "Al", "Al", "Sb", "Sb", "Sb", "Al", "Al", "Al", "Sb", "Sb", "Sb", "Al", "Al", "Al", "Sb", "Sb", "Sb", "Al", "Al", "Al", "Sb", "Sb", "Sb", "Al", "Al", "Al", "Sb", "Sb", "Sb", "Al", "Al", "Al", "Sb", "Sb", "Sb", "Sb", "Sb", "Al", "Al", "Al", "Sb", "Al", "Al", "Sb", "Al", "Sb", "Sb", "Sb", "Sb", "Al", "Sb", "Rh", "Al", "Sb", "Rh", "Rh", "Rh", "Al", "Sb", "Rh", "Sb", "Rh", "Rh", "Al", "Al", "Al", "Rh", "Rh", "Rh", "Rh", "Rh", "Rh", "Rh", "Rh", "Rh", "Rh", "Rh", "Rh", "Rh", "Rh", "Rh", "Rh", "Rh", "Rh", "Rh", "Rh", "Rh", "Rh", "Rh", "Rh", "Rh", "Rh", "Rh", "Rh", "Rh", "Rh", "Rh", "Rh", "Rh", "Rh", "Rh", "Rh", "Rh", "Rh", "Rh", "Rh", "Rh", "Rh", "Rh", "Rh", "Rh", "Rh", "Rh", "Rh"], "cartesian_positions_angstrom": [[-2.899, 10.552, -17.823], [1.438, 2.783, -17.757], [-2.927, 5.914, -17.779], [1.443, 7.393, -17.752], [3.628, 5.882, -17.707], [-0.701, 8.985, -17.694], [-0.736, 4.385, -17.668], [-5.043, 7.511, -17.568], [-2.778, 8.248, -16.519], [-5.165, 9.749, -16.505], [-2.922, 3.566, -16.393], [-0.761, 2.017, -16.357], [-5.113, 5.133, -16.352], [-7.283, 6.678, -16.349], [1.486, 5.008, -16.29], [-0.79, 6.684, -16.29], [-3.089, 10.42, -15.242], [1.407, 7.456, -15.192], [-2.96, 5.771, -15.21], [3.678, 5.868, -15.064], [-5.228, 7.2, -14.925], [-0.882, 4.441, -14.792], [-0.61, 9.068, -14.816], [1.072, 2.792, -14.547], [-3.014, 7.904, -13.988], [-5.259, 9.576, -13.844], [-0.801, 6.721, -13.699], [1.544, 5.527, -13.609], [-7.332, 6.393, -13.541], [-1.128, 1.639, -13.495], [-2.886, 3.539, -13.329], [-2.043, 10.195, -12.86], [3.705, 5.617, -12.29], [-6.099, 7.975, -11.881], [-3.413, 7.092, -11.529], [0.919, 6.873, -11.483], [-2.312, 2.935, -10.043], [-2.358, 9.282, -10.025], [-4.36, 4.672, -9.917], [-0.067, 4.58, -9.876], [-4.464, 10.919, -9.788], [2.16, 3.153, -9.619], [-2.153, 7.797, -7.71], [-0.037, 6.145, -7.676], [2.153, 7.747, -7.685], [-4.294, 6.157, -7.662], [-0.029, 0.051, -7.606], [-6.522, 7.653, -7.582], [-2.185, 9.27, -5.463], [-6.555, 9.27, -5.463], [-2.185, 3.09, -5.463], [-4.37, 4.635, -5.463], [-4.37, 10.816, -5.463], [0.0, 4.635, -5.463], [-4.37, 6.18, -3.278], [-4.37, 12.361, -3.278], [0.0, 6.18, -3.278], [-2.185, 7.725, -3.278], [-6.555, 7.725, -3.278], [2.185, 7.725, -3.278], [-2.185, 9.27, -1.092], [-6.555, 9.27, -1.092], [-2.185, 3.09, -1.092], [-4.37, 4.635, -1.092], [-4.37, 10.816, -1.092], [0.0, 4.635, -1.092], [-4.37, 6.18, 1.092], [-8.74, 6.18, 1.092], [0.0, 6.18, 1.092], [-2.185, 7.725, 1.092], [-6.555, 7.725, 1.092], [2.185, 7.725, 1.092], [-2.185, 9.27, 3.278], [-6.555, 9.27, 3.278], [-2.185, 3.09, 3.278], [-4.37, 4.635, 3.278], [-4.37, 10.816, 3.278], [0.0, 4.635, 3.278], [-4.37, 6.18, 5.463], [-8.74, 6.18, 5.463], [0.0, 6.18, 5.463], [-2.185, 7.725, 5.463], [-6.555, 7.725, 5.463], [2.185, 7.725, 5.463], [-4.444, 4.493, 7.506], [-0.002, 4.6, 7.616], [-6.485, 9.347, 7.622], [-2.197, 3.088, 7.623], [-2.275, 9.158, 7.733], [-4.316, 10.922, 7.753], [-4.532, 6.11, 9.56], [0.056, 6.129, 9.783], [-2.242, 1.605, 9.836], [0.109, 0.284, 9.876], [-6.41, 7.992, 9.917], [-2.283, 7.486, 9.938], [-5.334, 4.311, 11.467], [0.73, 4.413, 11.827], [-2.898, 2.854, 12.133], [-3.945, 11.274, 12.178], [-5.753, 9.249, 12.266], [-3.078, 8.612, 12.314], [-5.339, 6.875, 13.282], [-3.564, 4.975, 13.36], [-0.742, 8.734, 13.379], [-1.046, 3.505, 13.519], [1.065, 2.299, 13.694], [2.941, 6.975, 14.03], [1.446, 4.708, 14.35], [-0.991, 6.126, 14.466], [-7.613, 6.172, 14.524], [-3.139, 7.723, 14.583], [-5.226, 9.404, 14.861], [-5.497, 4.531, 14.926], [-3.128, 3.071, 14.979], [-5.336, 6.944, 16.016], [1.211, 6.942, 16.04], [-3.14, 5.404, 16.08], [1.258, 2.354, 16.12], [-3.165, 10.011, 16.115], [-0.974, 8.475, 16.123], [-0.901, 3.87, 16.154], [3.42, 5.417, 16.148], [-7.502, 6.201, 17.373], [-3.174, 7.729, 17.44], [-3.118, 3.087, 17.472], [1.254, 4.623, 17.457], [-0.94, 1.565, 17.483], [-0.951, 6.155, 17.484], [-5.352, 9.259, 17.511], [-5.32, 4.635, 17.511], [1.23, 2.314, 18.842], [3.418, 5.411, 18.814], [-0.952, 3.859, 18.824], [1.236, 6.951, 18.787], [-3.144, 5.406, 18.78], [-0.951, 8.49, 18.791], [-5.326, 6.945, 18.794], [-3.147, 10.042, 18.797], [-0.95, 1.54, 20.174], [1.234, 4.635, 20.15], [-3.138, 3.087, 20.154], [-0.961, 6.178, 20.156], [-5.328, 4.634, 20.155], [-3.138, 7.722, 20.141], [-7.509, 6.175, 20.143], [-5.32, 9.271, 20.179], [1.218, 6.947, 21.465], [-0.953, 3.867, 21.532], [-0.957, 8.495, 21.505], [-3.14, 5.404, 21.471], [-3.135, 10.031, 21.504], [-5.317, 6.948, 21.49], [3.42, 5.4, 21.539], [1.235, 2.317, 21.486], [-0.937, 6.192, 22.841], [-3.156, 3.09, 22.826], [-3.141, 7.74, 22.848], [-5.326, 4.626, 22.824], [-5.344, 9.263, 22.854], [-7.494, 6.175, 22.873], [1.256, 4.622, 22.842], [-0.96, 1.542, 22.858]]}, "structure_relaxed_in_r2scan": {"lattice_angstrom": [[4.37, 6.18, 0.0], [-8.74, 6.18, 0.0], [4.164, 1.061, 41.914]], "species": ["Rh", "Rh", "Rh", "Rh", "Rh", "Rh", "Rh", "Rh", "Al", "Al", "Rh", "Rh", "Rh", "Rh", "Rh", "Rh", "Rh", "Al", "Al", "Al", "Al", "Rh", "Rh", "Sb", "Rh", "Rh", "Al", "Rh", "Rh", "Rh", "Sb", "Sb", "Al", "Sb", "Sb", "Sb", "Al", "Al", "Sb", "Sb", "Sb", "Al", "Sb", "Al", "Sb", "Al", "Al", "Sb", "Al", "Al", "Al", "Sb", "Sb", "Sb", "Al", "Al", "Al", "Sb", "Sb", "Sb", "Al", "Al", "Al", "Sb", "Sb", "Sb", "Al", "Al", "Al", "Sb", "Sb", "Sb", "Al", "Al", "Al", "Sb", "Sb", "Sb", "Al", "Al", "Al", "Sb", "Sb", "Sb", "Sb", "Sb", "Al", "Al", "Al", "Sb", "Al", "Al", "Sb", "Al", "Sb", "Sb", "Sb", "Sb", "Al", "Sb", "Rh", "Al", "Sb", "Rh", "Rh", "Rh", "Al", "Sb", "Rh", "Sb", "Rh", "Rh", "Al", "Al", "Al", "Rh", "Rh", "Rh", "Rh", "Rh", "Rh", "Rh", "Rh", "Rh", "Rh", "Rh", "Rh", "Rh", "Rh", "Rh", "Rh", "Rh", "Rh", "Rh", "Rh", "Rh", "Rh", "Rh", "Rh", "Rh", "Rh", "Rh", "Rh", "Rh", "Rh", "Rh", "Rh", "Rh", "Rh", "Rh", "Rh", "Rh", "Rh", "Rh", "Rh", "Rh", "Rh", "Rh", "Rh", "Rh", "Rh", "Rh", "Rh"], "cartesian_positions_angstrom": [[-2.901, 10.549, -17.808], [1.43, 2.778, -17.75], [-2.925, 5.889, -17.767], [1.415, 7.377, -17.741], [3.606, 5.867, -17.72], [-0.713, 8.97, -17.694], [-0.739, 4.375, -17.668], [-5.076, 7.482, -17.62], [-2.817, 8.218, -16.534], [-5.149, 9.738, -16.531], [-2.939, 3.55, -16.396], [-0.789, 2.004, -16.372], [-5.114, 5.118, -16.357], [-7.3, 6.651, -16.364], [1.488, 4.994, -16.275], [-0.806, 6.683, -16.273], [-3.074, 10.408, -15.244], [1.406, 7.433, -15.178], [-2.965, 5.749, -15.214], [3.672, 5.864, -15.08], [-5.214, 7.203, -14.985], [-0.882, 4.411, -14.826], [-0.627, 9.067, -14.82], [1.095, 2.763, -14.616], [-3.005, 7.87, -13.992], [-5.255, 9.56, -13.872], [-0.787, 6.689, -13.702], [1.582, 5.528, -13.573], [-7.307, 6.373, -13.571], [-1.087, 1.659, -13.529], [-2.886, 3.505, -13.369], [-2.115, 10.146, -12.843], [3.748, 5.634, -12.31], [-6.148, 7.996, -11.889], [-3.488, 7.089, -11.501], [0.873, 6.863, -11.463], [-2.332, 2.901, -10.028], [-2.343, 9.288, -10.072], [-4.343, 4.673, -9.875], [-0.078, 4.574, -9.835], [-4.456, 10.932, -9.803], [2.162, 3.179, -9.628], [-2.138, 7.83, -7.722], [-0.036, 6.163, -7.653], [2.164, 7.743, -7.669], [-4.278, 6.188, -7.644], [-0.012, 0.045, -7.607], [-6.518, 7.675, -7.592], [-2.185, 9.27, -5.463], [-6.555, 9.27, -5.463], [-2.185, 3.09, -5.463], [-4.37, 4.635, -5.463], [-4.37, 10.816, -5.463], [0.0, 4.635, -5.463], [-4.37, 6.18, -3.278], [-4.37, 12.361, -3.278], [0.0, 6.18, -3.278], [-2.185, 7.725, -3.278], [-6.555, 7.725, -3.278], [2.185, 7.725, -3.278], [-2.185, 9.27, -1.092], [-6.555, 9.27, -1.092], [-2.185, 3.09, -1.092], [-4.37, 4.635, -1.092], [-4.37, 10.816, -1.092], [0.0, 4.635, -1.092], [-4.37, 6.18, 1.092], [-8.74, 6.18, 1.092], [0.0, 6.18, 1.092], [-2.185, 7.725, 1.092], [-6.555, 7.725, 1.092], [2.185, 7.725, 1.092], [-2.185, 9.27, 3.278], [-6.555, 9.27, 3.278], [-2.185, 3.09, 3.278], [-4.37, 4.635, 3.278], [-4.37, 10.816, 3.278], [0.0, 4.635, 3.278], [-4.37, 6.18, 5.463], [-8.74, 6.18, 5.463], [0.0, 6.18, 5.463], [-2.185, 7.725, 5.463], [-6.555, 7.725, 5.463], [2.185, 7.725, 5.463], [-4.456, 4.508, 7.513], [-0.015, 4.624, 7.622], [-6.502, 9.359, 7.619], [-2.205, 3.096, 7.626], [-2.28, 9.163, 7.73], [-4.323, 10.925, 7.741], [-4.543, 6.137, 9.555], [0.028, 6.153, 9.794], [-2.249, 1.602, 9.832], [0.108, 0.277, 9.879], [-6.428, 8.011, 9.905], [-2.307, 7.51, 9.939], [-5.307, 4.315, 11.439], [0.689, 4.421, 11.81], [-2.862, 2.909, 12.105], [-3.913, 11.247, 12.165], [-5.805, 9.248, 12.251], [-3.076, 8.625, 12.348], [-5.307, 6.899, 13.328], [-3.565, 4.985, 13.333], [-0.709, 8.731, 13.382], [-1.035, 3.494, 13.548], [1.076, 2.288, 13.679], [2.964, 6.974, 14.067], [1.484, 4.704, 14.321], [-0.982, 6.093, 14.541], [-7.591, 6.162, 14.536], [-3.109, 7.722, 14.62], [-5.22, 9.393, 14.865], [-5.489, 4.533, 14.904], [-3.121, 3.072, 14.98], [-5.337, 6.946, 16.057], [1.23, 6.921, 16.051], [-3.165, 5.39, 16.087], [1.258, 2.348, 16.101], [-3.153, 10.02, 16.128], [-0.966, 8.473, 16.111], [-0.916, 3.85, 16.166], [3.435, 5.398, 16.159], [-7.505, 6.194, 17.398], [-3.16, 7.728, 17.453], [-3.115, 3.076, 17.476], [1.257, 4.615, 17.479], [-0.941, 1.551, 17.473], [-0.94, 6.157, 17.481], [-5.342, 9.26, 17.478], [-5.319, 4.623, 17.485], [1.236, 2.308, 18.835], [3.416, 5.406, 18.819], [-0.95, 3.85, 18.828], [1.236, 6.947, 18.812], [-3.14, 5.402, 18.786], [-0.953, 8.479, 18.781], [-5.322, 6.936, 18.784], [-3.146, 10.031, 18.807], [-0.945, 1.53, 20.169], [1.23, 4.628, 20.145], [-3.133, 3.083, 20.15], [-0.958, 6.17, 20.15], [-5.323, 4.627, 20.149], [-3.145, 7.714, 20.14], [-7.503, 6.168, 20.133], [-5.319, 9.268, 20.176], [1.214, 6.946, 21.472], [-0.95, 3.863, 21.522], [-0.953, 8.495, 21.474], [-3.133, 5.402, 21.464], [-3.134, 10.023, 21.493], [-5.307, 6.938, 21.484], [3.417, 5.397, 21.536], [1.234, 2.305, 21.494], [-0.935, 6.19, 22.82], [-3.147, 3.093, 22.817], [-3.141, 7.74, 22.832], [-5.326, 4.624, 22.802], [-5.344, 9.259, 22.854], [-7.509, 6.161, 22.864], [1.254, 4.614, 22.836], [-0.959, 1.535, 22.845]]}}], "notes_on_the_results": {"notes": ["the chemical potentials given are in the middle of the range that the two crystals allow; the search could add or remove atoms at those, as if from a reservoir, and the interface energy includes what that gained; had the two crystals been their only source, with pure elements left over, the same cells would give about −1.0 J/m², or less if those elements reacted in turn", "in its cell the two crystals have mixed, so the interface isn't abrupt: the barrier there is that of the mixed layer found, and not of the contact's own crystal and face, and the interface energy includes the heat of that reaction, as far as this thin cell and short search let it go"]}, "run_times": ["structure search with the learned potential PET-MAD, 6 runs (110 to 211 atoms): 744 to 1,359 s each on 16 vCPUs (AMD EPYC).", "r²SCAN relaxation in our DFT code (163 atoms): 194 s on 16 vCPUs (AMD EPYC).", "r²SCAN single point in our DFT code (163 atoms): 345 s on 60 vCPUs (AMD EPYC)."]}